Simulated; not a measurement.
{"formula": "Ni0.25Zn0.75WO4", "space_group": "P2/c", "property": "random alloy", "of": {"alloy": "Ni1-xZnxWO4", "x": 0.75}, "method": {"name": "r²SCAN+U (U = 2.4 eV on Ni and 3 eV on W) on a special quasirandom cell of 96 atoms, at 0 K and without the entropy of mixing; the gap is HSE06's without spin–orbit coupling, from that cell's highest filled level to its lowest empty one", "program": "The DFT code, and icet 4.0 for the arrangement", "known_error": "In our tests on 44 magnetic insulators of 3d metals, HSE06 missed the measured gap, mostly an edge of absorption, by 0.7 eV on average, and was usually too wide."}, "notes": ["The gap is that of one small arrangement, whose outermost levels may lie on a few atoms, so it can differ in a larger cell.", "In our tests two codes' mixing energies differed by up to 1.3 meV per atom, which here would be 0.04 eV in the interaction parameter.", "r²SCAN+U can choose the wrong magnetic order for an end member, or give one to a crystal that really has none.", "The cell holds only 4 Ni atoms, so it is a rough stand-in for a random alloy.", "The distances are means over each shared site's 6 nearest atoms.", "The formation energy is relative to Ni's fitted energy, hcp Zn, W's fitted energy and O₂'s fitted energy."], "structure": {"cell": {"a": 4.66, "b": 5.704, "c": 4.922, "beta": 90.43}, "sites": [[{"Ni": 0.25, "Zn": 0.75}, "2e", 0, 0.173, 0.25], ["W", "2f", 0.5, 0.6819, 0.25], ["O", "4g", 0.2431, 0.1236, 0.5972], ["O", "4g", 0.2831, 0.3933, 0.0651]], "relaxed_in": "r²SCAN+U", "starting_structure": "one between the relaxed NiWO4 and ZnWO4, both begun in the structure of NiWO4, which is a measured one from the Crystallography Open Database"}, "values": {"band_gap_eV": 4.25, "mixing_energy_meV_per_atom": 0.5, "interaction_parameter_eV_per_shared_site": 0.016, "formation_energy_eV_per_atom": -2.051, "net_spin_moment_μB_per_atom": 0.0, "mean_sizes_of_spin_moments_in_atomic_spheres_μB": {"Ni": 1.71}, "density_g_per_cm3": 7.91, "volume_Å3_per_atom": 10.9, "volume_above_vegards_law_percent": 0.0, "mean_nearest_neighbour_distances_Å": {"Ni–O": 2.07, "Zn–O": 2.1}}, "ground_state": {"method": "r²SCAN+U", "program": "dft", "energy_above_hull_meV_per_atom": 1}, "notes_on_the_results": {"notes": ["The cell's spins were started in the antiferromagnetic order that was found for NiWO4. No other start was tried, so a lower state may exist, and a real alloy's spins may be disordered. The mixing energy is taken from each end member's own lowest state, which for ZnWO4 has no moments.", "The structure is the supercell's average, in NiWO4's symmetry, and the atoms lie up to 0.08 Å from its sites. A learned potential took the relaxation's first steps, and DFT finished it."]}, "run_times": {"this_property": ["r²SCAN+U single point, 15 runs: from 8 s (12 atoms, 72 k-points, light settings) to 84 s (24 atoms, 150 k-points, spin-polarised) on 4 vCPUs, summing to 5.2 min.", "r²SCAN+U single point, 6 runs (24 atoms, spin-polarised, light settings): from 7 s (36 k-points) to 10 s (45 k-points) on 16 vCPUs (AMD EPYC), summing to 53 s.", "r²SCAN+U relaxation (12 atoms, 72 k-points, spin-polarised, 7 steps): 41 s on 4 vCPUs (Intel Xeon Platinum 8488C).", "r²SCAN+U single point with band energies, 3 runs (24 atoms, spin-polarised): from 61 s (150 k-points, bands at 26 k-points) to 69 s (24 k-points, bands at 15 k-points) on 4 vCPUs, summing to 3.3 min.", "r²SCAN+U+SOC single point with band energies (24 atoms, 24 k-points, bands at 15 k-points): 99 s on 16 vCPUs (AMD EPYC).", "The learned potential PET-MAD, first guess at the structure, which DFT may not use (12 atoms): 12 s on 4 vCPUs (AMD EPYC).", "r²SCAN+U single point, 2 runs (12 atoms): 13 s (72 k-points, spin-polarised) and 15 s (300 k-points) on 4 vCPUs (AMD EPYC).", "r²SCAN+U single point (96 atoms, 4×4×4 k-mesh, spin-polarised): 7.3 min on 16 vCPUs (AMD EPYC).", "r²SCAN+U relaxation (12 atoms, 72 k-points, 6 steps): 15 s on 4 vCPUs (AMD EPYC).", "r²SCAN+U relaxation (96 atoms, 12 k-points, spin-polarised, 6 steps): 3.1 min on 16 vCPUs (AMD EPYC).", "r²SCAN+U single point with band energies, 4 runs: from 7 s (12 atoms, 300 k-points, bands at 49 k-points) to 11 min (96 atoms, 4×4×4 k-mesh, bands at 36 k-points, spin-polarised) on 16 vCPUs (AMD EPYC), summing to 20 min.", "The learned potential PET-OMat, relaxations of the shaken end members, with the choice of their supercell (96 atoms): 50 s on 4 vCPUs (AMD EPYC).", "icet and the learned potential PET-OMat, search for a special quasirandom structure, and its relaxation to start DFT from (96 atoms): 36 s on 4 vCPUs (AMD EPYC).", "HSE06 single point with band energies (96 atoms, 8 k-points, bands at 1 k-point, spin-polarised): 3.9 min on 32 vCPUs (AMD EPYC).", "Together these used 12 vCPU-hours.", "Of these, the runs added for a random alloy's supercell (methods run: r²SCAN+U, a learned potential, HSE06) used 11 vCPU-hours.", "A calculation may also rest on runs that weren't added for it.", "Its runs, timed or not, include those on its pure end members."]}}